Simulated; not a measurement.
{"formula": "C8H12Cl2O4", "space_group": "P2_1/c", "property": "electric field gradients and quadrupole couplings", "method": {"name": "r²SCAN+rVV10", "program": "dft", "known_error": "In our tests on 74 crystals, 83 quadrupole couplings of various elements lay typically 10% from the measured ones, and within 25% four times in five, though small ones can be far off."}, "notes": ["The gradients are for atoms at rest. Vzz is the tensor's principal value of largest size. A coupling is the size of eQVzz/h, for the isotope's tabulated quadrupole moment Q (Stone, IAEA, INDC(NDS)-0833, 2021). A site's number counts its element's sites in the structure's order.", "Our tests had no ²H. Where water or a CH₃, NH₃ or NH₄ group turns, a measured coupling is an average, and can be far smaller.", "The remaining notes are on the crystal's structure and ground state.", "In a crystal of molecules, the gap in r²SCAN+rVV10 was typically 35 to 45% narrower than by G₀W₀ in our tests."], "caution": "Some of these results are doubtful; see the notes after them.", "values": {"sites": {"C1": {"Vzz_1e21_V_per_m2": -0.67, "asymmetry": 0.74}, "C2": {"Vzz_1e21_V_per_m2": 5.02, "asymmetry": 0.07}, "C3": {"Vzz_1e21_V_per_m2": 4.49, "asymmetry": 0.29}, "C4": {"Vzz_1e21_V_per_m2": 3.45, "asymmetry": 0.91}, "H1": {"Vzz_1e21_V_per_m2": 2.71, "asymmetry": 0.03, "isotope": "2H", "quadrupole_coupling_size_MHz": 0.187, "highest_NQR_line_MHz": 0.142}, "H2": {"Vzz_1e21_V_per_m2": 2.72, "asymmetry": 0.02, "isotope": "2H", "quadrupole_coupling_size_MHz": 0.188, "highest_NQR_line_MHz": 0.142}, "H3": {"Vzz_1e21_V_per_m2": 2.68, "asymmetry": 0.07, "isotope": "2H", "quadrupole_coupling_size_MHz": 0.185, "highest_NQR_line_MHz": 0.142}, "H4": {"Vzz_1e21_V_per_m2": 2.68, "asymmetry": 0.08, "isotope": "2H", "quadrupole_coupling_size_MHz": 0.185, "highest_NQR_line_MHz": 0.142}, "H5": {"Vzz_1e21_V_per_m2": 2.69, "asymmetry": 0.07, "isotope": "2H", "quadrupole_coupling_size_MHz": 0.186, "highest_NQR_line_MHz": 0.143}, "H6": {"Vzz_1e21_V_per_m2": 2.64, "asymmetry": 0.08, "isotope": "2H", "quadrupole_coupling_size_MHz": 0.182, "highest_NQR_line_MHz": 0.14}, "O1": {"Vzz_1e21_V_per_m2": 15.3, "asymmetry": 0.42, "isotope": "17O", "quadrupole_coupling_size_MHz": 9.47, "highest_NQR_line_MHz": 2.75}, "O2": {"Vzz_1e21_V_per_m2": -14.9, "asymmetry": 0.02, "isotope": "17O", "quadrupole_coupling_size_MHz": 9.23, "highest_NQR_line_MHz": 2.77}, "Cl": {"Vzz_1e21_V_per_m2": 36.4, "asymmetry": 0.01, "Vzz_axis": "towards a neighbouring C", "isotope": "35Cl", "quadrupole_coupling_size_MHz": 71.9, "highest_NQR_line_MHz": 35.9}}}, "structure": {"cell": {"a": 7.834, "b": 9.579, "c": 6.912, "beta": 100.99}, "sites": [["C", "4e", 0.0165, 0.0751, 0.4723], ["C", "4e", 0.143, 0.1495, 0.6302], ["C", "4e", 0.3947, 0.5596, 0.7493], ["C", "4e", 0.4395, 0.1301, 0.7779], ["H", "4e", 0.0659, 0.0771, 0.3343], ["H", "4e", 0.105, 0.6343, 0.0539], ["H", "4e", 0.1023, 0.1455, 0.7727], ["H", "4e", 0.163, 0.2582, 0.5922], ["H", "4e", 0.3571, 0.6047, 0.8799], ["H", "4e", 0.413, 0.0524, 0.271], ["O", "4e", 0.3084, 0.0779, 0.648], ["O", "4e", 0.4269, 0.2225, 0.8936], ["Cl", "4e", 0.222, 0.5876, 0.5451]], "relaxed_in": "r²SCAN+rVV10", "starting_structure": "a measured one from the Crystallography Open Database"}, "ground_state": {"method": "r²SCAN+rVV10", "program": "dft", "energy_above_hull_meV_per_atom": 205, "magnetic_order": "none"}, "notes_on_the_results": {"notes": ["Among the atoms of Cl, Vzz lies along 2 different directions.", "By Löwdin's projections, Cl's p orbital along the axis of Vzz holds 1.28 electrons, and the two across it 1.96 each on average. These counts move charge from anions to cations, so they compare only between sites with like neighbours, and to about 0.03 electron. In our tests such counts followed large changes of a gradient, but not always those of about 10%.", "Where the asymmetry is near 1, Vzz's sign and axis say little.", "The remaining notes are on the crystal's structure and ground state.", "Its volume ends 9% smaller than in the measured structure from which it began. The calculation leaves out thermal and zero-point expansion."]}, "run_times": {"this_property": ["r²SCAN+rVV10 single point with electric field gradients (52 atoms, 80 k-points): 12 s on 16 vCPUs (AMD EPYC).", "r²SCAN+rVV10 single point (52 atoms, 80 k-points): 22 s on 16 vCPUs (AMD EPYC).", "Together these used 9.1 vCPU-minutes."]}}